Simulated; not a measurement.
{"formula": "MgMn5Cr(PO4)6", "space_group": "P1", "property": "orbital make-up of the electronic states", "method": {"name": "r²SCAN+U (U = 1.7 eV on Mn and 1 eV on Cr), with Löwdin's projections of the states", "program": "our DFT code", "known_error": "In our tests on eleven compounds of Cr to Ni, VASP's U, which acts on other orbitals than our DFT code's, gave the d states 1 to 9 points more of the valence edge, in one made the lowest empty state another band's, and moved the d states' centre up by up to 0.4 eV and the anion's p down by up to 0.6 in the five where those were compared, while another choice of orbitals often changes a share by 10 to 60% of itself."}, "notes": ["Our DFT code projects the states on free atoms' orbitals, made orthogonal by Löwdin's method, and our own script averages over energy, so counts and shares are approximate.", "A shell's centre is the mean energy of the middle 80% of its filled states, over all its element's atoms, and its marks are the means around their 10% and 90% points. Its count includes its share of the bonds, so a formally empty shell has one too.", "What a shell has below the lowest energy that is counted, as in the 2s bands of N, O and F, is left out, so its count can be short.", "Energies are from the valence-band top, and states are counted down to −12 eV. A shell may have gaps between its marks, so its centre is a mean and needn't be a level. Weight in a distant band can pull a mark far out, and the centre too.", "The U lowers the filled states of the shell that it acts on and raises the empty ones, so these figures depend on its size.", "The shares of the highest filled and the lowest empty state are means over any states that are degenerate with them. Those within 0.3 eV can differ, since a flatter band nearby can outweigh that state.", "The rest of the states lies in shells that aren't named, such as most elements' outer s, or in no orbital, as between the atoms. Most metals' empty p shells aren't projected on, so their neighbours' counts and shares take in part of that weight.", "The remaining notes are on the crystal's structure and ground state.", "In our tests on oxides, the gap in r²SCAN with a U missed measured ones by 0.5 eV on average, and was about as often too wide as too narrow.", "r²SCAN+U can choose the wrong magnetic order, or give one to a crystal that really has none."], "caution": "The crystal's structure or ground state is in some doubt; see the notes after the results.", "structure": {"cell": {"a": 8.319, "b": 8.613, "c": 8.599, "alpha": 60.48, "beta": 60.38, "gamma": 87.64}, "sites": [["Mg", "1a", -0.0012, 0.0026, -0.0065], ["Mn", "1a", 0.1919, 0.7808, 0.21], ["Mn", "1a", 0.2598, 0.1632, 0.4617], ["Mn", "1a", 0.3196, 0.4906, 0.7919], ["Mn", "1a", 0.7417, 0.6057, 0.5185], ["Mn", "1a", 0.8035, 0.9692, 0.7966], ["Cr", "1a", 0.6782, 0.281, 0.2157], ["P", "1a", 0.0082, 0.0964, 0.2954], ["P", "1a", 0.4763, 0.1731, 0.71], ["P", "1a", 0.5044, 0.5909, -0.0078], ["P", "1a", 0.526, 0.8964, 0.2776], ["P", "1a", 1.009, 0.393, 0.7107], ["P", "1a", 0.9893, 0.666, 0.0135], ["O", "1a", -0.0057, 0.8621, 0.8434], ["O", "1a", 0.0436, 0.2151, 0.704], ["O", "1a", 0.0115, 0.0674, 0.487], ["O", "1a", 0.1832, 0.2474, 0.0947], ["O", "1a", 0.1764, 0.635, 0.8881], ["O", "1a", 0.1932, 0.4827, 0.6669], ["O", "1a", 0.2779, 0.0418, 0.9013], ["O", "1a", 0.3271, 0.6507, 0.0941], ["O", "1a", 0.3609, 0.8425, 0.2679], ["O", "1a", 0.4828, 0.4021, 0.1751], ["O", "1a", 0.4843, 0.2022, 0.5147], ["O", "1a", 0.4953, 0.061, 0.3065], ["O", "1a", 0.5052, 0.3643, 0.6818], ["O", "1a", 0.5114, 0.5621, 0.8249], ["O", "1a", 0.5429, 0.7384, 0.4534], ["O", "1a", 0.6374, 0.0966, 0.732], ["O", "1a", 0.6914, 0.7284, 0.8741], ["O", "1a", 0.7213, 0.9594, 0.0658], ["O", "1a", 0.8196, 0.1268, 0.3174], ["O", "1a", 0.8364, 0.3332, 0.9288], ["O", "1a", 0.8128, 0.5104, 0.1472], ["O", "1a", 0.9773, 0.5279, 0.534], ["O", "1a", 0.986, 0.7167, 0.1688], ["O", "1a", 1.004, 0.909, 0.3028]], "relaxed_in": "r²SCAN+U (U = 1.7 eV on Mn and 1 eV on Cr)", "starting_structure": "a calculated one from the Materials Project"}, "values": {"filled_shells": {"Mn 3d": {"electrons_per_atom": 5.0, "centre_eV": -3.17, "lower_mark_eV": -6.2, "upper_mark_eV": -0.9}, "Cr 3d": {"electrons_per_atom": 4.0, "centre_eV": -2.33, "lower_mark_eV": -6.3, "upper_mark_eV": -0.2}, "P 3p": {"electrons_per_atom": 1.0, "centre_eV": -5.92, "lower_mark_eV": -7.3, "upper_mark_eV": -2.9}, "O 2p": {"electrons_per_atom": 5.1, "centre_eV": -3.76, "lower_mark_eV": -7.4, "upper_mark_eV": -1.2}}, "shares_within_0.3_eV_of_the_valence_band_top_percent": {"O 2p": 49, "Mn 3d": 27, "Cr 3d": 19, "P 3p": 1, "the rest": 4}, "shares_within_0.3_eV_of_the_conduction_band_bottom_percent": {"Mn 3d": 58, "O 2p": 31, "P 3p": 1, "Cr 3d": 1, "the rest": 9}, "shares_of_the_highest_filled_state_percent": {"O 2p": 55, "Mn 3d": 39, "the rest": 5}, "shares_of_the_lowest_empty_state_percent": {"Mn 3d": 61, "O 2p": 26, "P 3p": 2, "the rest": 11}, "other_spins_edge_below_the_valence_band_top_eV": 0.06, "other_spins_edge_above_the_conduction_band_bottom_eV": 0.21, "top_and_bottom_have_opposite_spins": false}, "ground_state": {"method": "r²SCAN+U", "program": "our DFT code", "energy_above_hull_meV_per_atom": 47, "magnetic_order": "ferrimagnetic"}, "notes_on_the_results": {"notes": ["The remaining notes are on the crystal's structure and ground state.", "The electrons with a U may settle in several states, and this is the lowest that a search found in this cell."]}, "run_times": {"this_property": ["Our DFT code, r²SCAN+U single point with density of states (37 atoms, 4×4×4 k-mesh, 576-point k-mesh for the density of states, spin-polarised): 14 min on 16 vCPUs (AMD EPYC)."]}}